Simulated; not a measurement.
{"formula": "HfAu", "space_group": "P4/nmm", "property": "Raman spectrum", "method": {"name": "harmonic modes at Γ, from force constants by perturbation theory in r²SCAN", "program": "The DFT code, with our own scripts for the modes and their symmetries", "known_error": "In our tests on 8 metals, half of 23 measured Raman lines were met within 2.1%, but three were 13 to 15% off."}, "notes": ["The lines' areas aren't calculated.", "The k-points can move a metal's low modes far: in our tests a denser mesh raised one by half in one metal, and made a large imaginary one real in another.", "The values leave out spin–orbit coupling."], "caution": "Some of these results are doubtful; see the notes after them.", "values": {"lines_allowed_by_symmetry": 4, "strongest_line_cm-1": null, "strongest_line_percent_of_area": null, "strongest_line_efficiency_1e-9_per_cm_per_sr": null, "total_efficiency_1e-9_per_cm_per_sr": null, "lines": [{"frequency_cm-1": 94, "symmetry": "Eg", "kinetic_energy_and_motion": "Au 86%"}, {"frequency_cm-1": 112, "symmetry": "A1g", "kinetic_energy_and_motion": "Au 97%"}, {"frequency_cm-1": 145, "symmetry": "Eg", "kinetic_energy_and_motion": "Hf 86%"}, {"frequency_cm-1": 161, "symmetry": "A1g", "kinetic_energy_and_motion": "Hf 97%"}], "optical_modes_by_where_symmetry_allows_them": {"Raman": "2A1g + 2Eg", "infrared": "A2u + Eu"}}, "structure": {"origin_choice": 2, "cell": {"a": 3.491, "c": 6.33}, "sites": [["Hf", "2c", 0.25, 0.25, 0.1485], ["Au", "2c", 0.25, 0.25, 0.6278]], "relaxed_in": "r²SCAN", "starting_structure": "a calculated one from the Materials Project"}, "ground_state": {"method": "r²SCAN", "program": "dft", "energy_above_hull_meV_per_atom": 0, "magnetic_order": "none"}, "notes_on_the_results": {"notes": ["In r²SCAN the crystal has no gap, so any laser would be in resonance.", "A separate calculation of its harmonic spectrum, by frozen waves, found no imaginary mode at its own wavevectors."]}, "run_times": {"this_property": ["r²SCAN DFPT Γ-point phonons with their ground state (4 atoms, 2,700 k-points): 2.5 min on 16 vCPUs (AMD EPYC)."]}}